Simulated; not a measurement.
{"subject": "Segregation of Ta in place of Co to the Σ11 (113)[1-10] symmetric tilt boundary of CoSi2 (fluorite)", "series": ["Guests in place of Co at the Σ11 (113)[1-10] symmetric tilt boundary of CoSi2 (fluorite), in which the guest changes", "Ta in place of Co at the grain boundaries of CoSi2 (fluorite), in which the boundary changes"], "method": "Plane-wave PAW r²SCAN, at a cutoff of 510 eV, with no spin–orbit coupling, zero-point energy or entropy. The periodic cell has 180 sites and one guest for every 0.94 nm² of the boundary, 8.4 Å from its images. Its size is fixed, and its second boundary, whose atoms are held, is 12.1 Å away. The learned potential PET-MAD proposed forms at the boundary from 65 starts. r²SCAN relaxed 7 of those forms, mostly the likeliest to be lowest. The perfect crystal, in a cell of 96 sites, was searched likewise. Throughout, the perfect crystal included, the guest replaces one Co atom. It may prefer another sort of site, which isn't compared here. A guest beside a vacancy wasn't tried, and a large one may lie lower there. Relaxations ran to 0.015 eV/Å, looser than the program's default, on 4 k-points with a Gaussian smearing of 0.25 eV. Each energy is a single point on 25 k-points, at a smearing of 0.15 eV, with a search for lower electronic states, extrapolated to no smearing. In those the program solves a few k-points and interpolates to the rest, which isn't its default, and the search's trials take a coarser mesh. The other cells' meshes are about as dense. The other methods are such single points on r²SCAN's lowest structures, scaled to their own volume of CoSi2: PBEsol (390 eV, lengths × 0.9993) and RPBE (390 eV, lengths × 1.0144). Neighbours are an element's atoms up to 1.25 times as far as its nearest. A segregation energy is a form's energy less that of the guest's lowest form in the perfect crystal, so a negative one means that the boundary binds it. The perfect crystal's lowest form was also relaxed in r²SCAN in a cell of 324 sites. That changes its lowest energy by -0.17 eV in r²SCAN, and the segregation energies count from there. PBEsol and RPBE take r²SCAN's change. Whether the guest would dissolve or precipitate isn't tested.", "known_errors": "In our tests on 6 cases in conducting compounds, twice the area moved the lowest segregation energy by 0.03 eV on average (3% of the mean size, and at most 0.05 eV), and the change in the work of separation by 0.02 eV on average (2% of the mean size, and at most 0.03 eV). Harder searches on other potentials found a form over 0.05 eV lower, in the bulk or at the boundary, in 1 of 20 random cases, and on the faces in 1 of 20. The wider cells were of NiAl, RuAl and TiN, the searches were in those, ZrN and TaN, and neither had a silicide or an antisite. ", "lab_check": "Too few measurements could be compared to pass or fail our segregation energies in conducting compounds. Against the only one, a loosely measured free energy in NiAl, r²SCAN bound the guest too strongly, by 438% of the measured size.", "clean_boundary": {"method": "r²SCAN", "crystal": "fluorite", "sigma": 11, "disorientation_deg": 50.48, "energy_J_m2": 1.024, "excess_volume_A": 0.06, "work_of_separation_J_m2": 3.26, "roomiest_hole_radius_A": 2.29, "roomiest_hole_radius_in_the_bulk_A": 2.3, "repeat_in_coincidence_cells": 2, "found_by": "A search of 2,272 trials on interatomic potentials, ranked by the learned PET-MAD, varied the grains' slide, the boundary's number of atoms and its repeat, at the crystal's composition. r²SCAN relaxed the lowest candidates, and this is the lowest of those that ended soundly, or the simplest that ties with it."}, "in_the_perfect_crystal": [{"form": "off its site, with one Co site left empty 2.6 Å away", "r²SCAN": {"site_without_the_guest": {"neighbours": "8 Si at a mean 2.30 Å", "Voronoi_volume_A3": 10.6}, "guest_off_that_site_A": 2.65, "guest_to_neighbours_A": {"Si": [2.49, 2.49, 2.49, 2.49, 2.51, 2.51, 2.51, 2.51], "Co": [2.62, 2.63, 2.63, 2.64, 2.64]}, "guest_Voronoi_volume_A3": 11.5, "largest_move_of_the_host_A": 0.21, "guest_Bader_charge_e": 0.97}}], "at_the_boundary": [{"form": "in place of Co, on the plane", "such_places_per_nm2": 2.13, "r²SCAN": {"site_without_the_guest": {"neighbours": "9 Si at a mean 2.47 Å and 1 Co at a mean 2.73 Å", "Voronoi_volume_A3": 12.2}, "guest_to_neighbours_A": {"Si": [2.53, 2.61, 2.61, 2.62, 2.62, 2.63, 2.65, 2.71, 2.73], "Co": [2.7]}, "guest_Voronoi_volume_A3": 15.0, "largest_move_of_the_host_A": 0.27, "guest_Bader_charge_e": 0.91, "segregation_energy_eV": -1.59}}, {"form": "in place of Co, on the plane (the roomiest site)", "such_places_per_nm2": 2.13, "r²SCAN": {"site_without_the_guest": {"neighbours": "9 Si at a mean 2.48 Å and 1 Co at a mean 2.73 Å", "Voronoi_volume_A3": 12.2}, "guest_to_neighbours_A": {"Si": [2.53, 2.58, 2.61, 2.61, 2.61, 2.63, 2.7, 2.72, 2.73], "Co": [2.71]}, "guest_Voronoi_volume_A3": 14.9, "largest_move_of_the_host_A": 0.26, "guest_Bader_charge_e": 0.9, "segregation_energy_eV": -1.55}}, {"form": "in place of Co, 1.3 Å from the plane", "such_places_per_nm2": 2.13, "r²SCAN": {"site_without_the_guest": {"neighbours": "7 Si at a mean 2.35 Å and 5 Co at a mean 2.65 Å", "Voronoi_volume_A3": 10.9}, "guest_off_that_site_A": 0.34, "guest_to_neighbours_A": {"Si": [2.5, 2.5, 2.51, 2.54, 2.55, 2.56, 2.7, 2.99], "Co": [2.76, 2.78, 2.81, 2.83, 2.83]}, "guest_Voronoi_volume_A3": 13.6, "largest_move_of_the_host_A": 0.43, "guest_Bader_charge_e": 0.94, "segregation_energy_eV": -1.48}}, {"form": "off its site, 1.0 Å from the plane, with one Co site (the tightest) left empty 2.7 Å away", "such_places_per_nm2": 2.13, "r²SCAN": {"site_without_the_guest": {"neighbours": "8 Si at a mean 2.30 Å and 1 Co at a mean 2.62 Å", "Voronoi_volume_A3": 10.3}, "guest_off_that_site_A": 2.68, "guest_to_neighbours_A": {"Si": [2.51, 2.52, 2.53, 2.54, 2.54, 2.62, 2.65, 2.98], "Co": [2.82, 2.84, 2.85, 2.86]}, "guest_Voronoi_volume_A3": 14.1, "largest_move_of_the_host_A": 0.37, "guest_Bader_charge_e": 0.87, "segregation_energy_eV": -0.06}}, {"form": "off its site, 0.9 Å from the plane, with one Co site left empty 2.7 Å away", "such_places_per_nm2": 2.13, "r²SCAN": {"site_without_the_guest": {"neighbours": "8 Si at a mean 2.29 Å", "Voronoi_volume_A3": 10.4}, "guest_off_that_site_A": 2.71, "guest_to_neighbours_A": {"Si": [2.47, 2.48, 2.49, 2.5, 2.55, 2.58, 2.65, 2.83], "Co": [2.77, 2.83, 2.93, 2.95]}, "guest_Voronoi_volume_A3": 13.9, "largest_move_of_the_host_A": 0.29, "guest_Bader_charge_e": 0.86, "segregation_energy_eV": 0.05}}, {"form": "off its site, 1.0 Å from the plane, with one Co site left empty 2.7 Å away", "such_places_per_nm2": 2.13, "r²SCAN": {"site_without_the_guest": {"neighbours": "8 Si at a mean 2.31 Å", "Voronoi_volume_A3": 10.8}, "guest_off_that_site_A": 2.71, "guest_to_neighbours_A": {"Si": [2.4, 2.47, 2.49, 2.5, 2.5, 2.57, 2.63, 2.85], "Co": [2.74, 2.79, 2.98, 3.03]}, "guest_Voronoi_volume_A3": 13.6, "largest_move_of_the_host_A": 0.29, "guest_Bader_charge_e": 0.84, "segregation_energy_eV": 0.13}}], "lowest_form": {"segregation_energy_eV": {"r²SCAN": -1.59, "PBEsol": -1.5, "RPBE": -1.42}, "agreement": "The methods agree on the sign. In r²SCAN, PBEsol and RPBE the boundary binds the guest. They span 0.17 eV, or 11% of the largest."}, "cohesion": {"method": "The cell is parted at the weakest cut that was found for the clean boundary (others may be as weak) by 13 Å of vacuum, with a dipole correction, and relaxed. The change in the work of separation is the guest's energy on the faces less that in its lowest form at the boundary (Rice and Wang's measure), so a positive one strengthens it and a negative one embrittles it. This is ideal brittle parting, with no plasticity, and it matters only as far as the guest gathers there. r²SCAN relaxed 4 of the potential's forms on the faces.", "lab_check": "Too few measurements could be compared to pass or fail our changes to cohesion in conducting compounds. r²SCAN had the right sign for 0 of 2 guests that mechanical tests find to strengthen NiAl's boundaries, or for 2 of 2 with the guest left where the cut finds it. No other compound was checked.", "doubts": ["Some of these results are doubtful; see the notes after them."], "with_the_guest_in_its_lowest_form_on_or_just_under_either_face": {"form": "0.8 Å beneath the outermost plane of a face that ends in Co and Si, though open to the vacuum, with one Co site left empty 2.6 Å away", "r²SCAN": {"site_without_the_guest": {"neighbours": "5 Si at a mean 2.28 Å"}, "guest_off_that_site_A": 2.64, "guest_to_neighbours_A": {"Si": [2.47, 2.5, 2.5, 2.53, 2.54, 2.62], "Co": [2.64, 2.74, 2.78]}, "largest_move_of_the_host_A": 0.7, "guest_Bader_charge_e": 1.06, "change_in_work_function_eV": -0.22, "segregation_energy_eV": -2.43}, "change_in_work_of_separation_eV_per_guest": {"r²SCAN": -0.84, "PBEsol": -0.81, "RPBE": -0.69}, "at_this_coverage": {"r²SCAN": {"J_m2": -0.14, "percent_of_the_clean_work": -4.4}}, "agreement": "The methods agree on the sign. In r²SCAN, PBEsol and RPBE it lowers the work of separation of the boundary. They span 0.15 eV, or 18% of the largest."}, "with_the_guest_left_where_that_cut_finds_it": {"form": "in place of Co, in the outermost plane of a face that ends in Co and Si", "r²SCAN": {"site_without_the_guest": {"neighbours": "5 Si at a mean 2.24 Å and 1 Co at a mean 2.61 Å"}, "guest_off_that_site_A": 0.51, "guest_to_neighbours_A": {"Si": [2.48, 2.48, 2.51, 2.53, 2.59], "Co": [2.98, 3.36, 3.43]}, "largest_move_of_the_host_A": 1.03, "guest_Bader_charge_e": 0.87, "change_in_work_function_eV": -0.32, "segregation_energy_eV": -1.06}, "change_in_work_of_separation_eV_per_guest": {"r²SCAN": 0.53, "PBEsol": 0.6, "RPBE": 0.54}, "at_this_coverage": {"r²SCAN": {"J_m2": 0.09, "percent_of_the_clean_work": 2.8}}, "agreement": "The methods agree on the sign. In r²SCAN, PBEsol and RPBE it raises the work of this parting, which isn't the easiest. They span 0.07 eV, or 12% of the largest."}, "notes_on_the_results": {"doubts": ["In r²SCAN, on the faces, the cell without the guest is magnetic, which may be an artefact.", "So its faces are metastable, and the value of a guest that disturbs them is unsure by up to about 0.6 eV."]}}, "structure": {"about": "The lowest form at the boundary, relaxed in r²SCAN, in Å, from the guest outwards. The boundary is normal to z.", "cell": [[9.397, 6.233, 0.0], [-5.638, 6.233, 0.0], [0.0, 0.0, 24.167]], "atoms": "Ta 0.00 0.00 0.00; Si -0.10 -2.53 0.15; Si -1.87 0.71 1.68; Si -0.01 2.36 -1.11; Si 0.00 2.32 1.21; Si 1.90 0.80 -1.62; Si 1.90 0.68 1.68; Si -1.89 0.86 -1.64; Co -1.82 -1.51 -1.31; Si 0.04 -1.16 2.45; Si 0.08 -0.94 -2.56; Co -3.58 0.16 -0.02; Co 3.70 0.19 -0.01; Co 0.00 -3.25 -2.04; Co -1.89 -0.32 -3.57; Co -1.86 -0.46 3.59; Co 1.91 -0.27 -3.63; Co 1.90 -0.45 3.63; Co 0.01 -3.52 2.17; Co 1.89 2.99 2.14; Co -1.88 3.03 2.14; Co 1.85 3.13 -2.06; Si -3.57 -2.22 0.09; Co -1.86 3.17 -2.05; Si 3.81 -2.19 0.10; Si 1.79 4.01 0.10; Si 3.69 -0.82 -2.40; Si -1.87 -3.95 -1.09; Si -3.72 2.26 1.18; Si -3.72 -1.02 2.36; Si 3.75 -0.96 2.40; Si -3.80 -0.88 -2.36; Si 3.75 2.32 1.16; Si -3.72 2.46 -1.07; Si 1.88 -2.57 -3.31; Si 3.73 2.51 -1.07; Si -1.88 -4.07 1.20; Si -1.88 -2.64 -3.36; Si -1.86 -2.75 3.36; Si 1.87 -2.73 3.37; Si -0.01 0.27 -4.83; Si 0.01 0.12 4.85; Si -1.86 1.82 4.12; Si 1.88 1.82 4.13; Si -1.87 1.96 -4.08; Si 0.01 3.54 3.38; Si 1.88 1.98 -4.10; Co -0.02 4.78 -1.23; Si 0.00 3.64 -3.37; Co -3.74 -3.17 -2.02; Co -3.74 -3.29 2.09; Si -5.58 0.48 1.37; Si -5.58 0.65 -1.41; Si 5.59 0.61 1.51; Si 5.57 0.81 -1.51; Co 0.01 2.38 5.34; Co 0.00 2.52 -5.31; Si 0.01 -4.29 -4.10; Si 1.89 5.27 2.35; Si -3.74 0.12 4.81; Si -3.75 0.26 -4.80; Si -1.87 -1.43 -5.63; Si 1.89 -1.43 -5.64; Si 0.02 -4.45 4.22; Si 3.78 0.14 4.83; Si 3.80 0.28 -4.82; Si -1.86 -1.57 5.65; Si 3.79 3.54 3.35; Si 1.89 -1.57 5.67; Si 1.95 5.41 -2.34; Si 3.78 3.67 -3.30; Co -1.92 -6.11 0.00; Co -5.61 -0.42 3.50; Co -5.61 -0.28 -3.52; Co 5.64 -0.28 -3.51; Co 5.65 -0.41 3.54; Co 1.89 -3.71 -5.27; Co -1.87 -3.73 -5.31; Co 0.01 -0.85 -6.80; Co -1.87 -3.86 5.35; Co 0.01 -1.00 6.86; Co -3.74 2.36 5.35; Co 3.77 2.39 5.31; Co 3.77 2.54 -5.27; Si 0.01 -3.16 -6.50; Si 5.66 1.83 4.12; Si 5.65 1.96 -4.08; Si 0.02 -3.29 6.53; Si 0.02 4.69 5.63; Si -1.86 2.95 6.51; Si 1.90 2.95 6.51; Si 0.01 4.82 -5.61; Si 1.89 3.09 -6.49; Si -1.88 3.09 -6.49; Si 0.01 1.26 7.32; Si 0.02 1.41 -7.31; Co -3.76 -0.84 -6.78; Co 3.78 -0.84 -6.79; Co -3.75 -0.98 6.80; Co 3.78 -0.98 6.81; Si -1.87 -5.97 -4.78; Si -1.86 -6.12 4.81; Si -5.63 -1.40 -5.59; Si -5.63 -1.54 5.61; Si -3.75 -3.14 -6.48; Si -3.75 -3.28 6.51; Si 1.89 -0.27 -7.98; Si -1.87 -0.28 -7.99; Si -1.87 -0.42 8.03; Si 1.90 -0.42 8.03; Si -3.75 1.41 -7.29; Si 3.76 1.42 -7.29; Si -3.73 1.26 7.33; Si 3.78 1.27 7.31; Co 1.90 5.24 6.83; Co 1.89 5.39 -6.78; Si -1.86 -4.83 -7.31; Co 1.90 1.82 8.57; Co -1.86 1.82 8.58; Co -1.87 1.97 -8.55; Si 0.02 -1.99 -8.76; Co 1.89 1.97 -8.58; Si -1.87 -4.97 7.33; Si 0.02 -2.13 8.82; Co 0.02 -4.27 -8.58; Co 0.02 -4.42 8.58; Si -3.76 -1.99 -8.75; Si 3.76 -1.99 -8.75; Si -3.75 -2.09 8.75; Si 3.77 -2.09 8.75; Si -5.63 -0.27 -7.98; Si 5.66 -0.28 -7.99; Si -5.62 -0.42 8.03; Si 5.65 -0.42 8.03; Si 1.90 4.11 8.81; Si 1.90 4.25 -8.75; Si 0.09 2.38 9.75; Si 0.02 2.52 -9.74; Co -1.88 -1.43 -9.98; Co 1.90 -1.37 -10.00; Co -1.90 -1.57 10.06; Co 1.92 -1.52 10.08; Co 5.65 1.82 8.57; Co 5.65 1.97 -8.55; Si 1.89 -3.68 -9.74; Si -1.86 -3.71 -9.74; Si -1.79 -3.86 9.75; Si 3.69 2.40 9.77; Si -1.84 0.71 10.55; Si -1.86 0.91 -10.53; Si 3.77 2.55 -9.74; Si -3.82 2.40 9.77; Si 1.88 0.96 -10.64; Si 1.88 0.85 10.67; Si 0.00 -0.76 -10.92; Si 0.01 -0.95 11.02; Co 0.01 4.80 -9.97; Co -0.01 4.66 10.06; Co -1.87 2.98 10.83; Si -3.73 -0.69 -10.89; Si 3.78 -0.69 -10.89; Co -5.62 -1.37 -10.00; Co -5.60 -1.52 10.08; Si -3.75 -0.79 11.01; Si 3.77 -0.79 11.01; Co -3.75 -3.25 10.83; Si 5.66 0.91 -10.53; Si 5.68 0.71 10.55; Si -5.63 0.96 -10.64; Si -5.64 0.85 10.67; Co -0.06 1.35 12.07; Si 1.88 5.47 -10.92; Si 1.89 5.28 11.02; Si -1.99 -2.48 -11.98; Si 2.02 -2.45 -11.99; Si -0.11 3.75 -11.98; Co -3.68 1.41 -12.05; Co 3.83 1.41 -12.05; Si 3.90 3.78 -11.99; Co -1.94 -4.88 12.07"}, "run_times": ["relaxations with the learned potential PET-MAD, which propose the guest's sites, 3 runs (96 to 180 atoms): 99 to 547 s each on 16 vCPUs (AMD EPYC, Intel Xeon).", "r²SCAN relaxation, 14 runs (96 to 180 atoms): 70 to 632 s each on 8 vCPUs (AMD EPYC, Intel Xeon).", "r²SCAN single point, with a search for lower electronic states, in the DFT code, 4 runs (96 atoms): 340 to 707 s each on 8 vCPUs (AMD EPYC, Intel Xeon).", "PBEsol stresses of the perfect crystal, for its lattice, in the DFT code (3 atoms): 6 s on 16 vCPUs (AMD EPYC).", "PBEsol single point, with a search for lower electronic states, in the DFT code, 2 runs (96 atoms): 176 to 605 s each on 8 vCPUs (AMD EPYC, Intel Xeon).", "RPBE stresses of the perfect crystal, for its lattice, in the DFT code (3 atoms): 6 s on 16 vCPUs (AMD EPYC).", "RPBE single point, with a search for lower electronic states, in the DFT code, 2 runs (96 atoms): 163 to 514 s each on 8 vCPUs (AMD EPYC, Intel Xeon).", "r²SCAN single point, with a search for lower electronic states, in the DFT code, 8 runs (180 atoms): 57 to 111 s each on one H200.", "r²SCAN single point, with a search for lower electronic states, in the DFT code, 7 runs (180 to 324 atoms): 63 to 129 s each on one H100.", "PBEsol single point, with a search for lower electronic states, in the DFT code, 3 runs (180 atoms): 32 to 38 s each on one H100.", "PBEsol single point, with a search for lower electronic states, in the DFT code, 2 runs (180 atoms): 21 to 32 s each on one H200.", "RPBE single point, with a search for lower electronic states, in the DFT code, 2 runs (180 atoms): 23 s each on one H200.", "r²SCAN relaxation, 4 runs (180 to 324 atoms): 14 to 43 s each on one H100.", "r²SCAN relaxation, 2 runs (180 atoms): 16 to 25 s each on one H200.", "r²SCAN relaxation, 5 runs (180 atoms): 825 to 2,631 s each on 16 vCPUs (AMD EPYC, Intel Xeon).", "RPBE single point, with a search for lower electronic states, in the DFT code, 3 runs (180 atoms): 41 to 44 s each on one H100."]}